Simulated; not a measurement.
{"formula": "Ba2Sn", "space_group": "Pnma", "property": "lattice thermal conductivity", "of": {"temperature_K": 300}, "method": {"name": "the phonons' Boltzmann equation with three-phonon, four-phonon and isotope scattering, and wave-like tunnelling between branches, on forces from r²SCAN", "program": "The DFT code, phono3py 4.13 and FourPhonon 1.3, with our own scripts for the force constants", "known_error": "In our test of r²SCAN near 300 K on 44 crystals that are bonded in three dimensions, it lay typically 13% above single crystals' measured values and 50% above polycrystals', and one in ten was off by a factor of 2."}, "notes": ["The conductivity is a mean over directions, for the perfect lattice as it is at 0 K, whether or not that survives to this temperature.", "The force constants were fitted to the forces in 118 randomly displaced supercells, without the long-range forces of Born charges, for which the crystal's gap in r²SCAN is too narrow.", "The strongest bonds set the cubic forces' share, which says little of a loosely held atom.", "The carriers' medians are weighted by the heat that each mode carries, and that of the free path needn't be the product of the other two. These medians follow whichever modes still carry the heat, so more scattering can raise them.", "Branches are counted from the lowest at each wavevector.", "The phonons' mesh has 637 wavevectors, and a listed mode's share of the heat is that of all its equivalent wavevectors together. The modes nearest Γ also stand for the longer waves that the mesh misses, so their shares, and those of the lowest frequencies, depend on the mesh.", "Tunnelling between branches is in the conductivity, and is left out of the shares of the heat and of the medians.", "The grains' walls are taken to scatter every phonon. The values by axis within one grain have the bulk crystal's tunnelling.", "An element's sites are numbered in the order in which the structure lists them.", "Wavevectors q are in the reciprocal axes of the conventional cell.", "The values leave out spin–orbit coupling."], "caution": "The crystal's structure or ground state is in some doubt; see the notes after the results.", "values": {"conductivity_W_per_m_K": 0.79, "conductivity_by_axis_W_per_m_K": {"a": 0.75, "b": 0.8, "c": 0.82}, "isotopically_pure_conductivity_W_per_m_K": 0.79, "conductivity_in_100_nm_grains_W_per_m_K": 0.65, "conductivity_by_axis_within_one_100_nm_grain_W_per_m_K": {"a": 0.62, "b": 0.66, "c": 0.66}, "frequency_below_which_heat_is_carried_in_100_nm_grains_cm-1": {"50%": 31, "90%": 81}, "percent_of_heat_by_the_lowest_three_branches_in_100_nm_grains": 52, "lattice_thermal_diffusivity_mm2_per_s": 0.86, "isochoric_heat_capacity_MJ_per_m3_K": 0.92, "heat_carriers": {"median_free_path_nm": 11, "median_speed_km_per_s": 1.3, "median_lifetime_ps": 8.8, "percent_of_heat_capacity_that_carries_half_the_heat": 1.7}, "frequency_below_which_heat_is_carried_cm-1": {"50%": 25, "90%": 78}, "percent_of_heat_by_frequency_cm-1": {"0 to 10": 9, "10 to 20": 30, "20 to 30": 20, "30 to 40": 11, "40 to 50": 6, "50 to 60": 5, "60 to 70": 6, "70 to 80": 5, "80 to 90": 4, "over 90": 4}, "percent_of_heat_by_branch": {"1": 18, "2": 21, "3": 23, "4": 5, "5": 4, "6": 2, "7 to 36": 28}, "modes_that_carry_the_most_heat": [{"branch": 3, "at": "q = (0, 0, 1/7)", "equivalent_wavevectors": 2, "frequency_cm-1": 13, "speed_km_per_s": 2.8, "lifetime_ps": 61, "percent_of_heat": 3.0}, {"branch": 3, "at": "q = (0, 1/13, 0)", "equivalent_wavevectors": 2, "frequency_cm-1": 12, "speed_km_per_s": 2.6, "lifetime_ps": 50, "percent_of_heat": 2.1}, {"branch": 3, "at": "q = (1/7, 1/13, 1/7)", "equivalent_wavevectors": 8, "frequency_cm-1": 23, "speed_km_per_s": 2.5, "lifetime_ps": 16, "percent_of_heat": 2.1}, {"branch": 3, "at": "q = (1/7, 0, 1/7)", "equivalent_wavevectors": 4, "frequency_cm-1": 19, "speed_km_per_s": 2.5, "lifetime_ps": 26, "percent_of_heat": 2.1}, {"branch": 3, "at": "q = (1/7, 1/13, 0)", "equivalent_wavevectors": 4, "frequency_cm-1": 20, "speed_km_per_s": 2.7, "lifetime_ps": 19, "percent_of_heat": 1.6}, {"branch": 1, "at": "q = (1/7, 0, 0)", "equivalent_wavevectors": 2, "frequency_cm-1": 8, "speed_km_per_s": 1.5, "lifetime_ps": 86, "percent_of_heat": 1.6}, {"branch": 2, "at": "q = (0, 0, 1/7)", "equivalent_wavevectors": 2, "frequency_cm-1": 7, "speed_km_per_s": 1.5, "lifetime_ps": 110, "percent_of_heat": 1.5}, {"branch": 3, "at": "q = (0, 1/13, 1/7)", "equivalent_wavevectors": 4, "frequency_cm-1": 17, "speed_km_per_s": 2.6, "lifetime_ps": 20, "percent_of_heat": 1.5}], "heat_capacity_weighted_anharmonic_linewidth_percent_of_frequency": 2.9, "cubic_forces_at_classical_thermal_displacements_percent_of_harmonic": 21, "four_phonon_percent_of_heat_carrying_phonons_scattering": 10, "tunnelling_percent_of_conductivity": 15}, "structure": {"cell": {"a": 8.816, "b": 5.672, "c": 10.656}, "sites": [["Ba", "4c", 0.0202, 0.25, 0.178], ["Ba", "4c", 0.1533, 0.25, 0.5795], ["Sn", "4c", 0.2491, 0.25, 0.8975]], "relaxed_in": "r²SCAN", "starting_structure": "a calculated one from the Materials Project"}, "ground_state": {"method": "r²SCAN", "program": "dft", "energy_above_hull_meV_per_atom": 0, "magnetic_order": "none"}, "notes_on_the_results": {"notes": ["The conductivity would be 10% higher without four-phonon scattering, and unchanged in the relaxation-time approximation.", "Our own correction for the longest sound waves, which phono3py's mesh samples poorly, gives 10% of the conductivity.", "Tunnelling isn't calculated again for the mean values without four-phonon scattering, with one isotope of each element and in grains, but is held at 0.12 W/(m K).", "By the fitted force constants, the lowest optical mode at Γ is 34 cm⁻¹, moving the atoms mostly along b, with 68% of its kinetic energy on Ba (50% on Ba1 and 18% on Ba2) and 32% on Sn; and the lowest mode of the waves that double the cell, at q = (0, 0, 1/2), is 21 cm⁻¹, moving the atoms mostly along b, with 72% of its kinetic energy on Ba (43% on Ba1 and 29% on Ba2) and 28% on Sn. Under 40 cm⁻¹ the fit can be off by tens of cm⁻¹, and can hide a weak instability.", "A separate calculation of its harmonic spectrum, by frozen waves, found no imaginary mode at its own wavevectors.", "The remaining notes are on the crystal's structure and ground state.", "In r²SCAN, a gap as narrow as this crystal's is often half the real one, or less."]}, "run_times": {"this_property": ["Drawing of randomly displaced supercells: 1 s on 4 vCPUs (AMD EPYC).", "r²SCAN single point, 122 runs: from 17 s (36 atoms, 12 k-points) to 2.7 min (60 atoms, 32 k-points) on 16 vCPUs (AMD EPYC), summing to 1.7 h.", "phono3py and FourPhonon, phonon Boltzmann transport with three-phonon scattering and randomly sampled four-phonon processes, after a fit of force constants to given forces (12 atoms, 637 three-phonon q-points): 2.3 min on 16 vCPUs (AMD EPYC).", "Together these used 28 vCPU-hours."]}}